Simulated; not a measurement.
{"material": "amorphous Nb₇₂Ti₁₂Bi₉Zr₇ oxide", "family": "optical oxide films and glasses", "design": {"base": "Nb", "second": "Ti", "second_percent": 12, "third": "Bi", "third_percent": 9, "fourth": "Zr", "fourth_percent": 7}, "nominal_atomic_percent": {"Bi": 2.71, "Nb": 21.72, "O": 69.83, "Ti": 3.62, "Zr": 2.11}, "method": "One cell of this glass, which learned potentials quenched from the melt and DFT then relaxed. One cell's values scatter about the glass's. Springs kept the hot anions from pairing. So fast a quench leaves more disorder than a real glass has, and the composition may really crystallise or unmix. VASP then calculated the cells in r²SCAN+rVV10 at one k-point, without spin. A cell counts as relaxed if no force is over 0.15 eV/Å. A learned potential proposes how the ions follow a strain or a field, and directions in which it slides are pinned. That can leave one cell's modulus a fifth too high. The moduli are Voigt's averages, an upper bound. Neighbours are counted within 1.32 times the cation's usual distance to its three nearest anions, and their means are over the cations. The mean bond length averages each kind of bond's median. The formation energy is from the elements' crystals and molecules, whose runs had their own cutoff and k-meshes, with no correction. The electrons' responses are plain r²SCAN's. The spectrum is of independent electrons on a finer mesh, with the empty bands raised by HSE06's shift. Tauc's line is fitted where α is 30,000 to 200,000 per cm, and no gap is given where it ends well below the cells' lowest transitions. The index is at 633 nm, from ε∞ in a finite field, with that spectrum's dispersion.", "check_against_measurements": {"summary": "Against measurements on dense films and bulk glasses of oxides and oxynitrides, this method's mean error, and its root-mean-square error in a change, were: density 1% low and 5% (45 cases); Young's modulus 18% low and 21% (29 cases); index 1% high and 3% (34 cases); dielectric constant κ 3% low and 37% (76 cases); Tauc gap 13% low and 23% (31 cases, and 1 with no value). Over amorphous materials of all sorts, they were 1% high and 2% for 50 bond lengths, and 1% high and 13% for 53 coordination numbers. No formation energy or thermal conductivity was compared.", "properties": {"density": {"bar": "met", "least_change_taken_as_resolved": "12%"}, "Young's modulus": {"bar": "missed, with an error in a change of 21% (23% among films), against a bar of 11% and 64% for predicting no change", "least_change_taken_as_resolved": "26%"}, "refractive index": {"bar": "missed, with an error in a change of 4.1% among films, against a bar of 3.5% and 19% for predicting no change", "least_change_taken_as_resolved": "7%"}, "dielectric constant κ": {"bar": "missed, with an error in a change of 37% (45% among films), against a bar of 15% and 90% for predicting no change", "least_change_taken_as_resolved": "57%"}, "Tauc gap": {"bar": "missed, with an error in a change of 23%, against a bar of 9% and 39% for predicting no change", "least_change_taken_as_resolved": "26%"}, "mean bond length": {"bar": "missed, with an error in a change of 2.7% among films, against a bar of 2% and 22% for predicting no change", "least_change_taken_as_resolved": "4%"}, "mean coordination number": {"bar": "missed, with an error in a change of 13% (15% among films), against a bar of 10% and 69% for predicting no change", "least_change_taken_as_resolved": "17%"}}}, "atoms_in_the_cell": {"Bi": 3, "Nb": 21, "O": 67, "Ti": 3, "Zr": 2}, "density_g_per_cm3": 4.972, "youngs_modulus_gpa": 72.509, "mean_coordination": 5.586, "mean_bond_length_angstrom": 2.015, "formation_energy_ev_per_atom": -2.826, "static_dielectric_constant": 24.885, "refractive_index": 2.252, "tauc_gap_ev": 4.205, "bulk_modulus_gpa": 53.968, "shear_modulus_gpa": 28.411, "electronic_dielectric_constant": 4.807, "hse06_gap_between_levels_at_gamma_ev": 4.087, "failures": [], "structure_from_the_learned_potential": {"cubic_cell_side_angstrom": 11.052, "positions_angstrom": {"Bi": [[7.988, 7.022, 9.867], [9.208, 10.523, 3.904], [7.933, 4.807, 2.113]], "Nb": [[3.018, 8.533, 6.872], [6.525, 1.903, 4.332], [0.739, 8.071, 8.918], [10.186, 4.858, 8.072], [4.029, 4.369, 3.565], [5.537, 5.886, 6.664], [5.385, 9.973, 4.428], [2.955, 1.355, 10.843], [8.782, 7.056, 5.318], [6.241, 10.604, 10.759], [0.995, 3.024, 3.615], [10.341, 7.821, 1.024], [2.222, 5.56, 6.196], [0.346, 4.019, 0.3], [1.004, 8.083, 3.907], [2.679, 2.207, 7.16], [10.995, 0.313, 9.088], [8.052, 2.603, 10.422], [4.508, 7.393, 9.623], [6.611, 9.258, 7.888], [5.504, 7.932, 2.079]], "O": [[4.311, 5.638, 10.587], [1.313, 5.556, 0.045], [4.001, 1.285, 6.587], [10.312, 8.677, 2.697], [3.816, 9.672, 5.669], [9.116, 5.862, 6.735], [0.627, 4.762, 6.773], [0.684, 8.246, 10.856], [9.738, 6.086, 0.945], [10.717, 7.191, 4.888], [3.718, 6.617, 7.241], [0.94, 1.291, 3.02], [9.464, 3.366, 0.404], [5.858, 6.394, 8.588], [6.196, 8.553, 9.949], [9.941, 0.435, 5.646], [4.064, 9.536, 3.109], [10.555, 9.534, 8.733], [8.516, 4.31, 8.94], [6.306, 8.446, 3.726], [2.925, 1.917, 9.035], [6.737, 6.775, 1.346], [7.08, 11.05, 3.956], [10.41, 3.016, 4.549], [4.626, 8.789, 8.052], [7.083, 2.216, 8.794], [4.367, 5.555, 5.12], [6.424, 4.303, 6.86], [6.794, 3.905, 0.068], [6.315, 9.943, 6.219], [8.961, 8.577, 0.056], [8.263, 6.09, 3.877], [6.722, 7.076, 6.018], [3.295, 4.616, 1.669], [2.376, 7.473, 5.135], [2.924, 0.311, 1.392], [6.211, 9.679, 1.294], [3.038, 2.685, 3.387], [7.616, 2.689, 3.14], [5.24, 3.274, 4.536], [9.575, 1.288, 9.717], [1.876, 9.549, 7.872], [9.596, 3.063, 7.13], [5.627, 4.434, 2.336], [0.311, 4.113, 2.243], [2.661, 7.587, 9.488], [7.074, 10.682, 8.933], [4.776, 0.745, 3.992], [4.167, 6.712, 2.655], [8.105, 8.181, 8.047], [1.579, 2.647, 0.329], [0.696, 1.324, 7.686], [2.067, 4.792, 4.407], [1.356, 7.264, 2.256], [1.41, 9.873, 4.024], [1.355, 7.16, 7.299], [8.748, 8.926, 5.149], [3.159, 4.076, 7.011], [7.382, 1.992, 5.972], [1.493, 2.167, 5.546], [4.558, 0.06, 10.386], [1.264, 0.236, 10.311], [4.204, 8.009, 0.441], [7.258, 1.098, 0.246], [0.103, 3.945, 9.395], [4.338, 2.576, 0.266], [10.438, 6.648, 8.976]], "Ti": [[10.679, 1.971, 6.048], [7.707, 3.12, 7.42], [4.943, 4.214, 0.596]], "Zr": [[2.82, 6.499, 1.025], [2.804, 0.32, 3.285]]}}, "structure_relaxed_by_dft": {"cubic_cell_side_angstrom": 10.992, "positions_angstrom": {"Bi": [[8.014, 6.928, 9.805], [9.196, 10.515, 3.856], [7.93, 4.773, 2.09]], "Nb": [[2.995, 8.506, 6.838], [6.478, 1.886, 4.292], [0.714, 8.004, 8.891], [10.134, 4.798, 8.0], [4.004, 4.377, 3.529], [5.492, 5.831, 6.633], [5.342, 9.921, 4.38], [2.961, 1.298, 10.797], [8.687, 7.068, 5.32], [6.252, 10.533, 10.693], [0.961, 3.058, 3.573], [10.272, 7.803, 1.043], [2.214, 5.53, 6.17], [0.36, 3.976, 0.28], [0.969, 8.055, 3.922], [2.733, 2.205, 7.114], [10.932, 0.298, 9.029], [7.997, 2.603, 10.364], [4.512, 7.371, 9.572], [6.614, 9.204, 7.806], [5.507, 7.863, 2.044]], "O": [[4.272, 5.625, 10.508], [1.301, 5.534, 0.003], [4.093, 1.312, 6.572], [10.227, 8.669, 2.718], [3.761, 9.66, 5.65], [9.095, 5.799, 6.677], [0.667, 4.61, 6.759], [0.717, 8.185, 10.838], [9.649, 6.075, 0.917], [10.651, 7.189, 4.921], [3.687, 6.588, 7.214], [0.861, 1.314, 2.981], [9.403, 3.359, 0.417], [5.838, 6.319, 8.543], [6.189, 8.501, 9.871], [9.925, 0.425, 5.662], [4.002, 9.48, 3.118], [10.459, 9.45, 8.713], [8.462, 4.287, 8.896], [6.273, 8.374, 3.699], [2.925, 1.872, 8.986], [6.719, 6.699, 1.291], [7.027, 10.984, 3.866], [10.377, 3.055, 4.593], [4.637, 8.733, 7.978], [6.994, 2.201, 8.754], [4.317, 5.571, 5.073], [6.438, 4.273, 6.756], [6.766, 3.91, 0.09], [6.276, 9.918, 6.159], [8.922, 8.568, 0.048], [8.233, 6.129, 3.853], [6.65, 7.053, 5.987], [3.242, 4.608, 1.631], [2.361, 7.442, 5.135], [2.881, 0.302, 1.43], [6.213, 9.59, 1.286], [2.989, 2.695, 3.338], [7.589, 2.659, 3.116], [5.203, 3.272, 4.496], [9.522, 1.292, 9.651], [1.805, 9.505, 7.809], [9.546, 3.002, 7.119], [5.589, 4.423, 2.319], [0.237, 4.139, 2.232], [2.656, 7.594, 9.414], [7.091, 10.614, 8.878], [4.734, 0.759, 3.961], [4.121, 6.675, 2.62], [8.082, 8.078, 7.931], [1.596, 2.618, 0.35], [0.727, 1.341, 7.672], [2.025, 4.787, 4.377], [1.298, 7.206, 2.271], [1.341, 9.854, 4.078], [1.298, 7.061, 7.287], [8.692, 8.933, 5.135], [3.232, 4.078, 6.96], [7.35, 1.902, 5.934], [1.562, 2.065, 5.481], [4.55, 0.012, 10.336], [1.252, 0.208, 10.261], [4.184, 8.002, 0.434], [7.232, 1.091, 0.27], [0.096, 3.883, 9.349], [4.327, 2.541, 0.287], [10.332, 6.585, 8.977]], "Ti": [[10.69, 1.945, 6.046], [7.653, 3.04, 7.349], [4.886, 4.206, 0.59]], "Zr": [[2.756, 6.523, 1.0], [2.724, 0.371, 3.334]]}}, "run_times": ["melt and quench on the learned potential PET-MAD-S 1.6 (with VASP's single points, to correct its pressure), 6 runs (96 to 100 atoms): 4,940 to 8,514 s each on 4 vCPUs (AMD EPYC, Intel Xeon).", "r²SCAN+rVV10 relaxation in VASP, 6 runs (96 to 100 atoms): 373 to 3,904 s each on 16 vCPUs (AMD EPYC, Intel Xeon).", "r²SCAN response to a field in VASP, 4 runs (96 to 100 atoms): 2,421 to 4,900 s each on 16 vCPUs (AMD EPYC, Intel Xeon).", "r²SCAN response to a field in VASP (again, by damped steps, as the Born charges had missed their sum rule), 3 runs (96 to 100 atoms): 5,346 to 8,415 s each on 16 vCPUs (AMD EPYC, Intel Xeon).", "r²SCAN+rVV10 force constants in VASP, 4 runs (96 to 100 atoms): 637 to 1,127 s each on 16 vCPUs (AMD EPYC, Intel Xeon).", "r²SCAN+rVV10 elastic constants in VASP, 6 runs (96 to 100 atoms): 1,340 to 1,850 s each on 16 vCPUs (AMD EPYC, Intel Xeon).", "HSE06 levels in VASP, 4 runs (96 to 100 atoms): 147 to 383 s each on 16 vCPUs (AMD EPYC, Intel Xeon).", "r²SCAN optical spectrum in VASP, 4 runs (96 to 100 atoms): 785 to 1,352 s each on 16 vCPUs (AMD EPYC, Intel Xeon)."]}